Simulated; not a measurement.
{"formula": "Rb2SCl4", "space_group": "I4/mmm", "property": "relaxed structure and formation energy", "method": {"name": "r²SCAN+rVV10", "program": "dft", "known_error": "On compounds with a large volume per atom in our tests, it missed measured formation enthalpies by 0.06 eV per atom and volumes by 1.7% on average. Its competing phases and elements may have used any of our builds. Put on one zero, their energies agreed within 0.13 meV per atom in nine of ten, but about one magnetic run in fifty ended in another state."}, "notes": ["A learned potential took the relaxation's first steps, and DFT finished it. No distortion of lower symmetry was looked for, except any that an order of spins or orbitals brings, so the crystal may be unstable against one.", "The hull is built from a list of measured and predicted phases of these elements, in the same method. Most of those were relaxed by a learned potential and then loosely by DFT, which in a few left the potential's cell as it was.", "The formation energy is relative to bcc Rb, orthorhombic S₈ and Cl₂ molecules.", "Our list of phases has no other structure of this formula, so none was compared.", "The gap of a halide in r²SCAN+rVV10 is typically 25 to 35% too narrow, by our tests."], "values": {"formation_energy_eV_per_atom": -1.407, "energy_above_hull_meV_per_atom": 67, "cohesive_energy_eV_per_atom": 2.83, "band_gap_eV": 2.49, "gap_is_direct": false, "least_direct_gap_eV": 2.55, "density_g_per_cm3": 2.61, "volume_Å3_per_atom": 31.33, "magnetic_order": "none", "dimensions_of_bonding": 3, "is_polar": false, "nearest_neighbours_Å": {"S–Cl": 2.37, "Rb–Cl": 3.32}, "neighbours": {"Rb": "8 Cl at 3.32 Å [distorted RbCl₈ cube]", "S": "4 Cl at 2.37 Å", "Cl": "1 S at 2.37 Å and 4 Rb at 3.32 Å"}, "lowest_mixture_of_other_formulas": [{"formula": "Rb2SCl6", "space_group": "Fm-3m", "share_of_atoms": 0.643, "formation_energy_eV_per_atom": -1.279, "structure_is_by_analogy": true}, {"formula": "RbCl", "space_group": "Pm-3m", "share_of_atoms": 0.286, "formation_energy_eV_per_atom": -2.282, "structure_is_from": "the Materials Project"}, {"formula": "S", "share_of_atoms": 0.071}], "energy_above_that_mixture_meV_per_atom": 67}, "structure": {"cell": {"a": 7.112, "c": 8.671}, "sites": [["Rb", "4d", 0, 0.5, 0.25], ["S", "2a", 0, 0, 0], ["Cl", "8h", 0.2354, 0.2354, 0]], "relaxed_in": "r²SCAN+rVV10", "before_relaxation": {"source": "a calculated one from the Alexandria database", "space_group": "I4/mmm", "cell": {"a": 7.366, "c": 8.965}, "sites": [["Rb", "4d", 0, 0.5, 0.25], ["S", "2a", 0, 0, 0], ["Cl", "8h", 0.228, 0.228, 0]]}}, "notes_on_the_results": {"notes": ["The RbCl in the mixture lies 5 meV per atom below its usual form, which is in space group Fm-3m (COD 9009736).", "The relaxed crystal is itself among the listed phases, one from Alexandria.", "No moments survive from a start with parallel spins.", "The band gap is indirect, from the zone-boundary point k = (0.5, 0.5, 0.5) to a point near k = (0.51, 0, 0). The least direct gap lies at a point near k = (0.51, 0, 0). Here k is in the reciprocal axes of the conventional cell."]}, "run_times": {"relaxation_and_ground_state": ["The learned potential PET-MAD, first guess at the structure, which DFT may not use (7 atoms): 14 s on 4 vCPUs (AMD EPYC).", "r²SCAN+rVV10 single point, 2 runs (7 atoms): 4 s (192 k-points) and 5 s (75 k-points, spin-polarised) on 4 vCPUs.", "r²SCAN+rVV10 relaxation (7 atoms, 75 k-points, 5 steps): 7 s on 4 vCPUs (Intel Xeon 6975P-C).", "r²SCAN+rVV10 single point with band energies, 2 runs (7 atoms, 75 k-points): 6 s (bands at 37 k-points) and 14 s (bands at 12 k-points) on 4 vCPUs (Intel Xeon).", "Together these used 3.3 vCPU-minutes."]}}